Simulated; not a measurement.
{"formula": "Cu2GaAlSe2S2", "space_group": "C2", "property": "relaxed structure and formation energy", "method": {"name": "r²SCAN", "program": "dft", "known_error": "On compounds other than oxides and halides in our tests, it missed measured formation enthalpies by 0.06 eV per atom and volumes by 1.6% on average. Its competing phases and elements may have used any of our builds. Put on one zero, their energies agreed within 0.13 meV per atom in nine of ten, but about one magnetic run in fifty ended in another state."}, "notes": ["A learned potential took the relaxation's first steps, and DFT finished it. No distortion of lower symmetry was looked for, except any that an order of spins or orbitals brings, so the crystal may be unstable against one.", "The hull is built from a list of measured and predicted phases of these elements, in the same method. Most of those were relaxed by a learned potential and then loosely by DFT, which in a few left the potential's cell as it was.", "In our tests the cohesive energies of 22 transition metals missed by 0.4 eV per atom on average, and a compound carries its elements' errors in proportion.", "A label such as Cu1 counts that element's sites, in the structure's order.", "Our list of phases has no other structure of this formula, so none was compared.", "The relaxed crystal is itself among the listed phases, one from the Materials Project.", "r²SCAN puts Cu's and Ag's filled d levels too high, so such a compound's gap is typically 0.6 to 1.1 eV too narrow, and can close."], "values": {"formation_energy_eV_per_atom": -0.743, "energy_above_hull_meV_per_atom": 30, "cohesive_energy_eV_per_atom": 3.89, "band_gap_eV": 1.34, "gap_is_direct": true, "least_direct_gap_eV": 1.34, "density_g_per_cm3": 4.62, "volume_Å3_per_atom": 20.03, "magnetic_order": "none", "dimensions_of_bonding": 3, "is_polar": true, "nearest_neighbours_Å": {"Al–S": 2.28, "Cu–S": 2.29, "Ga–S": 2.32, "Al–Se": 2.39}, "neighbours": {"Cu1": "2 S at 2.29 Å and 2 Se at 2.43 Å [CuS₂Se₂ tetrahedron, angles 102 to 117°]", "Cu2": "2 S at 2.29 Å and 2 Se at 2.43 Å [CuS₂Se₂ tetrahedron, angles 104 to 118°]", "Ga": "2 S at 2.32 Å and 2 Se at 2.40 Å [GaS₂Se₂ tetrahedron]", "Al": "2 S at 2.28 Å and 2 Se at 2.39 Å [AlS₂Se₂ tetrahedron]", "Se": "1 Al at 2.39 Å, 1 Ga at 2.40 Å and 2 Cu at 2.43 Å", "S": "1 Al at 2.28 Å, 2 Cu at 2.29 Å and 1 Ga at 2.32 Å"}, "shortest_distances_of_other_pairs_Å": {"Cu–Cu": 3.61, "Cu–Al": 3.68, "Cu–Ga": 3.72, "Ga–Al": 3.77}, "lowest_mixture_of_other_formulas": [{"formula": "CuAlS2", "space_group": "I-42d", "share_of_atoms": 0.5, "formation_energy_eV_per_atom": -0.971, "structure_is_from": "the Materials Project"}, {"formula": "CuGaSe2", "space_group": "I-42d", "share_of_atoms": 0.5, "formation_energy_eV_per_atom": -0.575, "structure_is_from": "the Materials Project"}], "energy_above_that_mixture_meV_per_atom": 30}, "structure": {"cell": {"a": 7.705, "b": 10.788, "c": 5.462, "beta": 135.1}, "sites": [["Cu", "2a", 0, 0, 0], ["Cu", "2b", 0, 0.2795, 0.5], ["Ga", "2a", 0, 0.5131, 0], ["Al", "2b", 0, 0.7711, 0.5], ["Se", "4c", 0.2442, 0.1417, 0.9971], ["S", "4c", 0.249, 0.8897, 0.5072]], "relaxed_in": "r²SCAN", "before_relaxation": {"source": "a calculated one from the Materials Project", "space_group": "C2", "cell": {"a": 7.779, "b": 10.92, "c": 5.498, "beta": 134.91}, "sites": [["Cu", "2a", 0, 0, 0], ["Cu", "2b", 0, 0.274, 0.5], ["Ga", "2a", 0, 0.5084, 0], ["Al", "2b", 0, 0.7698, 0.5], ["Se", "4c", 0.245, 0.1391, 0.9983], ["S", "4c", 0.2479, 0.8866, 0.5027]]}}, "notes_on_the_results": {"notes": ["Through its 2 Se and 2 S, each Cu shares corners with 4 Cu (Cu–S/Se–Cu 104 to 114°), 4 Ga and 4 Al. Through its 2 Se and 2 S, Ga shares corners with 8 Cu and 4 Al. Through its 2 Se and 2 S, Al shares corners with 8 Cu and 4 Ga.", "The formation energy is relative to fcc Cu, α-Ga, fcc Al, trigonal Se and orthorhombic S₈.", "No moments survive from a start with parallel spins.", "The band gap is direct, at Γ."]}, "run_times": {"relaxation_and_ground_state": ["r²SCAN single point, 2 runs (8 atoms): 13 s (75 k-points, spin-polarised) and 20 s (245 k-points) on 4 vCPUs (AMD EPYC).", "r²SCAN relaxation (8 atoms, 75 k-points, 5 steps): 17 s on 4 vCPUs (AMD EPYC).", "r²SCAN single point with band energies, 2 runs (8 atoms, 75 k-points): 9 s (bands at 5 k-points) and 23 s (bands at 123 k-points) on 4 vCPUs (AMD EPYC).", "Together these used 5.5 vCPU-minutes."]}}